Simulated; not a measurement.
{"formula": "RbK2AsBr6", "space_group": "R3", "property": "refractive index and optical absorption", "method": {"name": "r²SCAN+rVV10 by independent particles, moved to HSE06's gap, without excitons, local fields, phonons or spin–orbit coupling", "program": "dft", "known_error": "In our tests on 54 crystals with direct gaps over 1.2 eV, it missed the refractive index measured below the gap by 3% on average, while Abbe numbers were about a quarter too high, and absorption near the edge was often only half the measured."}, "notes": ["The onsets share the error of HSE06's gap. In our tests on 150 semiconductors to which it gave 1 to 4 eV, HSE06 missed the measured gap by 0.3 eV on average, and was up to about 1 eV too narrow in ionic ones.", "Coordinates of k are in the reciprocal axes of the conventional cell.", "The remaining notes are on the crystal's structure and ground state.", "The gap of a halide in r²SCAN+rVV10 is typically 25 to 35% too narrow, by our tests."], "caution": "Some of these results are doubtful; see the notes after them.", "values": {"refractive_index_at_long_wavelengths": 1.91, "electronic_permittivity": 3.64, "refractive_index_at_589_nm": 2.0, "birefringence_at_long_wavelengths": 0.006, "birefringence_at_589_nm": 0.006, "abbe_number": 13, "onset_of_direct_absorption_at_1_per_μm_eV": 3.99, "onset_above_band_gap_eV": 0.06, "onset_of_direct_absorption_at_10_per_μm_eV": 4.04, "direct_absorption_at_589_nm_per_μm": 0, "efficiency_of_an_ideal_solar_cell_0.5_μm_thick_by_direct_absorption_percent": 0.0}, "structure": {"cell": {"a": 7.991, "c": 19.768}, "sites": [["Rb", "3a", 0, 0, 0], ["K", "3a", 0, 0, 0.2075], ["K", "3a", 0, 0, 0.7238], ["As", "3a", 0, 0, 0.5112], ["Br", "9b", 0.0152, 0.7435, 0.5911], ["Br", "9b", 0.0749, 0.3687, 0.1026]], "relaxed_in": "r²SCAN+rVV10", "starting_structure": "a calculated one from the Alexandria database"}, "ground_state": {"method": "r²SCAN+rVV10", "program": "dft", "energy_above_hull_meV_per_atom": 73, "magnetic_order": "none"}, "notes_on_the_results": {"notes": ["Every transition is moved up by 0.55 eV, which makes the least direct gap 3.99 eV, as in HSE06. The band gap in HSE06 is 3.93 eV, and without phonons nothing is absorbed between the two.", "The transition across r²SCAN+rVV10's least direct gap, at the zone-boundary point k = (0.5, 0, 0.5), is allowed: its Kane energy 2|p|²/m is 1.48 eV, as a mean over polarisations (1.8 across c and 0.75 along c).", "Up to 11 eV, the mean ε₂, smoothed by 0.1 eV, has peaks of 9.4 at 4.3 eV, 11 at 5.5 eV and 3.3 at 8.9 eV.", "Spin–orbit coupling, which is left out, narrows the band gap by 0.09 eV, and may move the onsets by as much."]}, "run_times": {"this_property": ["HSE06 single point with band energies (10 atoms, 16 k-points, bands at 3 k-points): 26 s on 16 vCPUs (Intel Xeon).", "r²SCAN+rVV10 single point with independent-particle optics (10 atoms, 4×4×4 k-mesh, 104 bands, k·p interpolation between the k-points): 57 s on 4 vCPUs (Intel Xeon).", "r²SCAN+rVV10 single point with independent-particle optics (10 atoms, 4×4×4 k-mesh, 1 k-point for the optics, 25 empty bands): 49 s on 4 vCPUs (Intel Xeon).", "Together these used 14 vCPU-minutes."]}}